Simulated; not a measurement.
{"formula": "NiTe2Se2", "space_group": "C2/m", "property": "electric field gradients and quadrupole couplings", "method": {"name": "r²SCAN+rVV10", "program": "our DFT code", "known_error": "In our tests on 74 crystals, none a known magnet or with a U, 83 quadrupole couplings lay typically 10% from the measured ones, but small ones can be far off, and in four salts with nearly degenerate d orbitals Fe's Mössbauer splittings were mostly 1.6 to 3 times too large."}, "notes": ["The gradients are for atoms at rest. Vzz is the tensor's principal value of largest size. A coupling is the size of eQVzz/h, for the isotope's tabulated quadrupole moment Q (Stone, IAEA, INDC(NDS)-0833, 2021).", "Spin–orbit coupling is left out, which can move the gradients at and beside Te. In our tests it moved some heavy elements' by next to nothing, and Bi's in Bi₂Se₃ by over half.", "The gradient at Ni is less sure than the known error says. In our repeats of gradients over 0.3 × 10²¹ V/m² that passed our other checks, our DFT code's and VASP's sizes differed by over a quarter at 17 of 48 sites of Ni and 12 of 44 of Ir, against 4% of all others.", "The gradients are those of the magnetic state, whose order, uneven filling of the orbitals or slight distortion can give a site a gradient or an asymmetry that the structure's symmetry forbids. Where it makes a site's atoms differ, the largest is given. An NQR line leaves out the hyperfine field of that order, which would split it."], "caution": "Some of these results are doubtful; see the notes after them.", "values": {"sites": {"Ni": {"Vzz_1e21_V_per_m2": 1.74, "asymmetry": 0.35, "Vzz_axis": "at 75° to its shortest bond (to Se)", "isotope": "61Ni", "quadrupole_coupling_size_MHz": 6.82, "highest_NQR_line_MHz": 3.48}, "Te": {"Vzz_1e21_V_per_m2": 43.0, "asymmetry": 0.51}, "Se": {"Vzz_1e21_V_per_m2": 32.5, "asymmetry": 0.72}}}, "structure": {"cell": {"a": 10.158, "b": 3.88, "c": 6.453, "beta": 95.17}, "sites": [["Ni", "2a", 0, 0, 0], ["Te", "4i", 0.3912, 0, 0.7805], ["Se", "4i", 0.1449, 0, 0.7282]], "relaxed_in": "r²SCAN+rVV10", "starting_structure": "a calculated one from the Alexandria database"}, "ground_state": {"method": "r²SCAN+rVV10", "program": "our DFT code", "energy_above_hull_meV_per_atom": 107, "magnetic_order": "ferromagnetic", "kind_of_order_is_decided_in_this_method": false}, "notes_on_the_results": {"notes": ["By Löwdin's projections, Ni's d orbitals hold 8.80 electrons, and dxy + dx²−y² − (dxz + dyz)/2 − dz² is 0.00, with z along the axis of Vzz. These counts move charge from anions to cations, so they compare only between sites with like neighbours, and to about 0.03 electron. A positive imbalance makes Vzz more positive, but uneven p orbitals, which aren't counted, often outweigh it.", "At Te and Se, a coarser mesh of k-points may change the gradient by up to a quarter, or by 0.04 × 10²¹ V/m² where it is small.", "The remaining notes are on the crystal's structure and ground state.", "The magnetic order is undecided, since the lowest states are too close to rank with confidence. DFT often gives a metal weak moments that the real one lacks, so this one's may not be real."]}, "run_times": {"this_property": ["Our DFT code, r²SCAN+rVV10 single point with electric field gradients, 2 runs (5 atoms, spin-polarised): 37 s (1,600 k-points) and 3.1 min (3,240 k-points) on 16 vCPUs.", "Our DFT code, r²SCAN+rVV10 single point (5 atoms, 750 k-points, spin-polarised): 82 s on 16 vCPUs (Intel Xeon).", "Together these used 81 vCPU-minutes."]}}